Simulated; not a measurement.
{"formula": "Ag5SbS4", "space_group": "Cmc2_1", "property": "self-trapping of a carrier as a small polaron", "of": {"carrier": "hole"}, "method": {"name": "r²SCAN supercell at one k-point, searched from several distortions in PBEsol, with the carrier's self-interaction avoided by taking its energy from an orbital of the distorted, neutral cell and its forces from a run with a twentieth of it", "program": "VASP 6.6.1, with our DFT code for the permittivities", "known_error": "In 34 cases in oxides and halides, of which only three were free holes, it agreed with measurement on whether a carrier traps itself."}, "notes": ["Only a few of the crystal's bonds and sites were distorted, so a trap elsewhere isn't ruled out.", "The values leave out spin–orbit coupling.", "The remaining notes are on the crystal's structure and ground state.", "r²SCAN puts Cu's and Ag's filled d levels too high, so such a compound's gap is typically 0.6 to 1.1 eV too narrow, and can close."], "structure": {"cell": {"a": 7.79, "b": 12.387, "c": 8.811}, "sites": [["Ag", "4a", 0, 0.1426, 0], ["Ag", "8b", 0.1927, 0.0592, 0.3485], ["Ag", "8b", 0.1845, 0.3776, 0.161], ["Sb", "4a", 0, 0.3267, 0.5645], ["S", "4a", 0, 0.0254, 0.6522], ["S", "4a", 0, 0.4843, 0.9713], ["S", "8b", 0.2318, 0.2659, 0.3974]], "relaxed_in": "r²SCAN", "starting_structure": "a measured one from the Crystallography Open Database"}, "values": {"trapping_energy_eV": 0.0}, "ground_state": {"method": "r²SCAN", "program": "our DFT code", "energy_above_hull_meV_per_atom": 8, "magnetic_order": "none"}, "notes_on_the_results": {"notes": ["The supercell has 60 atoms, and its images lie 11.5 Å apart. In that cell, at one mean-value k-point, away from Γ, VASP relaxed eight starting distortions with PBEsol, in which none bound the hole, and then the likeliest of them with r²SCAN. In r²SCAN, at that k-point, the undistorted cell's highest filled orbital is 57% on Ag and 42% on S, counting only what lies within spheres about the atoms.", "No self-trapped hole was found. From the likeliest starting structure it spread too far to count as localised in both functionals, even when the forces that it exerts on the atoms were artificially increased. So the trapping energy is given as 0. A large polaron, wider than the cell, isn't ruled out.", "A starting distortion around a single atom was calculated for Ag, S and Sb. A lower state may have been missed, since the starting structures covered two of the three sites of Ag and two of the three sites of S."]}, "run_times": {"this_property": ["Our DFT code, r²SCAN single point (20 atoms, 36 k-points): 21 s on 4 vCPUs (AMD EPYC).", "Our DFT code, r²SCAN DFPT Γ-point phonons, permittivity and Born charges with their ground state (20 atoms, 60 k-points, further k-points of its own for the field's response): 5.0 min on 16 vCPUs (AMD EPYC).", "Our DFT code, r²SCAN DFPT Γ-point phonons with their ground state (20 atoms, 240 k-points): 7.7 min on 16 vCPUs (AMD EPYC)."]}}